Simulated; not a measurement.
{"series": "on TiN(111), with a full layer of NH in the places of the next N: a precursor of Al binds at N–H and loses Me as CH₄", "what_changes": "the rest of the precursor", "about": "These values are gathered from the members' own records, and the series may have further members that aren't given here. A pair of members is compared in the methods that have both. The methods disagree on it if two put it in opposite orders, each by more than any stated margin, and it's otherwise too close to tell if one is within that margin. Signs are counted likewise. A percentage is null where the mean size is within the margin. Agreement between methods doesn't show that they're right.", "quantities": [{"quantity": "the barrier from the lowest earlier minimum on the surface to the saddle, in eV", "methods_and_checks": ["Plane-wave PAW DFT on slabs in the DFT code, with no zero-point terms. A learned potential proposed the structures, r²SCAN+rVV10 converged them, and any other method is a single point on those. This sort of step missed our check against measurements. Against 4 measured apparent activation energies, of silanes with silica's OH and of water with Al–CH₃, with zero-point terms added, r²SCAN+rVV10 was off by 0.27 eV on average (31% of their mean size), and too low in 2. On the same structures the error was 0.26 eV (30%) in HSE06-D3(BJ), 0.28 eV (33%) in rev-vdW-DF2, 0.48 eV (56%) in RPBE. Of 5 differences over 0.3 eV between those cases, r²SCAN+rVV10 had the right sign in 3, and was off by 0.45 eV (55%) on average. One reference was measured in supercritical CO₂, and one is our slope through two measured rates. No barrier of a metal precursor, or on a nitride, was checked. As a rough test of energies, one molecule's ligand exchanges in r²SCAN+rVV10 released this share of a whole cycle's measured heat, which includes the film's condensation: 72% for Al₂O₃. RPBE has no dispersion term, so can put a state that dispersion binds, as it does a large adsorbed molecule, far too high. The methods' agreement is therefore also counted without it."], "members": [{"member": "AlMe₂(OiPr) monomer", "r²SCAN+rVV10": 0.8, "rev-vdW-DF2": 0.79, "RPBE": 0.85}, {"member": "AlMe₃ monomer", "r²SCAN+rVV10": 0.67, "rev-vdW-DF2": 0.64, "RPBE": 0.77}], "agreement": {"margin": 0.03, "all methods but RPBE": {"on_each_member's_sign": {"agree": 2, "disagree": 0}, "on_each_pair's_order": {"agree": 1, "disagree": 0}}, "all methods": {"on_each_member's_sign": {"agree": 2, "disagree": 0}, "on_each_pair's_order": {"agree": 1, "disagree": 0}}, "rev-vdW-DF2 against r²SCAN+rVV10": {"on_each_member's_sign": {"agree": 2, "disagree": 0}, "on_each_pair's_order": {"agree": 1, "disagree": 0}, "mean_difference": -0.02, "mean_absolute_difference_as_percent_of_the_mean_size": 2.7, "mean_absolute_difference_in_changes_between_members_as_percent_of_their_mean_size": 15.4}, "RPBE against r²SCAN+rVV10": {"on_each_member's_sign": {"agree": 2, "disagree": 0}, "on_each_pair's_order": {"agree": 1, "disagree": 0}, "mean_difference": 0.075, "mean_absolute_difference_as_percent_of_the_mean_size": 10.2, "mean_absolute_difference_in_changes_between_members_as_percent_of_their_mean_size": 38.5}}}, {"quantity": "the largest rise on the whole way from the reactants to the products, any desorption included, in eV", "methods_and_checks": ["Plane-wave PAW DFT on slabs in the DFT code, with no zero-point terms. A learned potential proposed the structures, r²SCAN+rVV10 converged them, and any other method is a single point on those. This sort of step missed our check against measurements. Against 4 measured apparent activation energies, of silanes with silica's OH and of water with Al–CH₃, with zero-point terms added, r²SCAN+rVV10 was off by 0.27 eV on average (31% of their mean size), and too low in 2. On the same structures the error was 0.26 eV (30%) in HSE06-D3(BJ), 0.28 eV (33%) in rev-vdW-DF2, 0.48 eV (56%) in RPBE. Of 5 differences over 0.3 eV between those cases, r²SCAN+rVV10 had the right sign in 3, and was off by 0.45 eV (55%) on average. One reference was measured in supercritical CO₂, and one is our slope through two measured rates. No barrier of a metal precursor, or on a nitride, was checked. As a rough test of energies, one molecule's ligand exchanges in r²SCAN+rVV10 released this share of a whole cycle's measured heat, which includes the film's condensation: 72% for Al₂O₃. RPBE has no dispersion term, so can put a state that dispersion binds, as it does a large adsorbed molecule, far too high. The methods' agreement is therefore also counted without it."], "members": [{"member": "AlMe₂(OiPr) monomer", "r²SCAN+rVV10": 0.8, "rev-vdW-DF2": 0.79, "RPBE": 1.04}, {"member": "AlMe₃ monomer", "r²SCAN+rVV10": 0.67, "rev-vdW-DF2": 0.64, "RPBE": 1.03}], "agreement": {"margin": 0.03, "all methods but RPBE": {"on_each_member's_sign": {"agree": 2, "disagree": 0}, "on_each_pair's_order": {"agree": 1, "disagree": 0}}, "all methods": {"on_each_member's_sign": {"agree": 2, "disagree": 0}, "on_each_pair's_order": {"agree": 0, "disagree": 0, "too_close_to_tell": 1}}, "rev-vdW-DF2 against r²SCAN+rVV10": {"on_each_member's_sign": {"agree": 2, "disagree": 0}, "on_each_pair's_order": {"agree": 1, "disagree": 0}, "mean_difference": -0.02, "mean_absolute_difference_as_percent_of_the_mean_size": 2.7, "mean_absolute_difference_in_changes_between_members_as_percent_of_their_mean_size": 15.4}, "RPBE against r²SCAN+rVV10": {"on_each_member's_sign": {"agree": 2, "disagree": 0}, "on_each_pair's_order": {"agree": 0, "disagree": 0, "too_close_to_tell": 1}, "mean_difference": 0.3, "mean_absolute_difference_as_percent_of_the_mean_size": 40.8, "mean_absolute_difference_in_changes_between_members_as_percent_of_their_mean_size": 92.3}}}, {"quantity": "the saddle's energy from the gas, in eV", "methods_and_checks": ["Plane-wave PAW DFT on slabs in the DFT code, with no zero-point terms. A learned potential proposed the structures, r²SCAN+rVV10 converged them, and any other method is a single point on those. This sort of step missed our check against measurements. Against 4 measured apparent activation energies, of silanes with silica's OH and of water with Al–CH₃, with zero-point terms added, r²SCAN+rVV10 was off by 0.27 eV on average (31% of their mean size), and too low in 2. On the same structures the error was 0.26 eV (30%) in HSE06-D3(BJ), 0.28 eV (33%) in rev-vdW-DF2, 0.48 eV (56%) in RPBE. Of 5 differences over 0.3 eV between those cases, r²SCAN+rVV10 had the right sign in 3, and was off by 0.45 eV (55%) on average. One reference was measured in supercritical CO₂, and one is our slope through two measured rates. No barrier of a metal precursor, or on a nitride, was checked. As a rough test of energies, one molecule's ligand exchanges in r²SCAN+rVV10 released this share of a whole cycle's measured heat, which includes the film's condensation: 72% for Al₂O₃. RPBE has no dispersion term, so can put a state that dispersion binds, as it does a large adsorbed molecule, far too high. The methods' agreement is therefore also counted without it."], "members": [{"member": "AlMe₂(OiPr) monomer", "r²SCAN+rVV10": -0.58, "rev-vdW-DF2": -0.37, "RPBE": 1.04}, {"member": "AlMe₃ monomer", "r²SCAN+rVV10": -0.33, "rev-vdW-DF2": -0.16, "RPBE": 1.03}], "agreement": {"margin": 0.03, "all methods but RPBE": {"on_each_member's_sign": {"agree": 2, "disagree": 0}, "on_each_pair's_order": {"agree": 1, "disagree": 0}}, "all methods": {"on_each_member's_sign": {"agree": 0, "disagree": 2}, "on_each_pair's_order": {"agree": 0, "disagree": 0, "too_close_to_tell": 1}}, "rev-vdW-DF2 against r²SCAN+rVV10": {"on_each_member's_sign": {"agree": 2, "disagree": 0}, "on_each_pair's_order": {"agree": 1, "disagree": 0}, "mean_difference": 0.19, "mean_absolute_difference_as_percent_of_the_mean_size": 41.8, "mean_absolute_difference_in_changes_between_members_as_percent_of_their_mean_size": 16.0}, "RPBE against r²SCAN+rVV10": {"on_each_member's_sign": {"agree": 0, "disagree": 2}, "on_each_pair's_order": {"agree": 0, "disagree": 0, "too_close_to_tell": 1}, "mean_difference": 1.49, "mean_absolute_difference_as_percent_of_the_mean_size": 327.5, "mean_absolute_difference_in_changes_between_members_as_percent_of_their_mean_size": 104.0}}}, {"quantity": "the adsorption energy, in eV", "methods_and_checks": ["Plane-wave PAW DFT on slabs in the DFT code, with no zero-point terms. A learned potential proposed the structures, r²SCAN+rVV10 converged them, and any other method is a single point on those. This sort of step missed our check against measurements. Against 4 measured apparent activation energies, of silanes with silica's OH and of water with Al–CH₃, with zero-point terms added, r²SCAN+rVV10 was off by 0.27 eV on average (31% of their mean size), and too low in 2. On the same structures the error was 0.26 eV (30%) in HSE06-D3(BJ), 0.28 eV (33%) in rev-vdW-DF2, 0.48 eV (56%) in RPBE. Of 5 differences over 0.3 eV between those cases, r²SCAN+rVV10 had the right sign in 3, and was off by 0.45 eV (55%) on average. One reference was measured in supercritical CO₂, and one is our slope through two measured rates. No barrier of a metal precursor, or on a nitride, was checked. As a rough test of energies, one molecule's ligand exchanges in r²SCAN+rVV10 released this share of a whole cycle's measured heat, which includes the film's condensation: 72% for Al₂O₃. RPBE has no dispersion term, so can put a state that dispersion binds, as it does a large adsorbed molecule, far too high. The methods' agreement is therefore also counted without it."], "members": [{"member": "AlMe₂(OiPr) monomer", "r²SCAN+rVV10": -1.39, "rev-vdW-DF2": -1.16, "RPBE": 0.19}, {"member": "AlMe₃ monomer", "r²SCAN+rVV10": -1.0, "rev-vdW-DF2": -0.8, "RPBE": 0.26}], "agreement": {"margin": 0.03, "all methods but RPBE": {"on_each_member's_sign": {"agree": 2, "disagree": 0}, "on_each_pair's_order": {"agree": 1, "disagree": 0}}, "all methods": {"on_each_member's_sign": {"agree": 0, "disagree": 2}, "on_each_pair's_order": {"agree": 1, "disagree": 0}}, "rev-vdW-DF2 against r²SCAN+rVV10": {"on_each_member's_sign": {"agree": 2, "disagree": 0}, "on_each_pair's_order": {"agree": 1, "disagree": 0}, "mean_difference": 0.215, "mean_absolute_difference_as_percent_of_the_mean_size": 18.0, "mean_absolute_difference_in_changes_between_members_as_percent_of_their_mean_size": 7.7}, "RPBE against r²SCAN+rVV10": {"on_each_member's_sign": {"agree": 0, "disagree": 2}, "on_each_pair's_order": {"agree": 1, "disagree": 0}, "mean_difference": 1.42, "mean_absolute_difference_as_percent_of_the_mean_size": 118.8, "mean_absolute_difference_in_changes_between_members_as_percent_of_their_mean_size": 82.1}}}, {"quantity": "the reaction energy, in eV", "methods_and_checks": ["Plane-wave PAW DFT on slabs in the DFT code, with no zero-point terms. A learned potential proposed the structures, r²SCAN+rVV10 converged them, and any other method is a single point on those. This sort of step missed our check against measurements. Against 4 measured apparent activation energies, of silanes with silica's OH and of water with Al–CH₃, with zero-point terms added, r²SCAN+rVV10 was off by 0.27 eV on average (31% of their mean size), and too low in 2. On the same structures the error was 0.26 eV (30%) in HSE06-D3(BJ), 0.28 eV (33%) in rev-vdW-DF2, 0.48 eV (56%) in RPBE. Of 5 differences over 0.3 eV between those cases, r²SCAN+rVV10 had the right sign in 3, and was off by 0.45 eV (55%) on average. One reference was measured in supercritical CO₂, and one is our slope through two measured rates. No barrier of a metal precursor, or on a nitride, was checked. As a rough test of energies, one molecule's ligand exchanges in r²SCAN+rVV10 released this share of a whole cycle's measured heat, which includes the film's condensation: 72% for Al₂O₃. RPBE has no dispersion term, so can put a state that dispersion binds, as it does a large adsorbed molecule, far too high. The methods' agreement is therefore also counted without it."], "members": [{"member": "AlMe₂(OiPr) monomer", "r²SCAN+rVV10": -2.25, "rev-vdW-DF2": -2.05, "RPBE": -1.18}, {"member": "AlMe₃ monomer", "r²SCAN+rVV10": -1.94, "rev-vdW-DF2": -1.78, "RPBE": -1.09}], "agreement": {"margin": 0.03, "all methods but RPBE": {"on_each_member's_sign": {"agree": 2, "disagree": 0}, "on_each_pair's_order": {"agree": 1, "disagree": 0}}, "all methods": {"on_each_member's_sign": {"agree": 2, "disagree": 0}, "on_each_pair's_order": {"agree": 1, "disagree": 0}}, "rev-vdW-DF2 against r²SCAN+rVV10": {"on_each_member's_sign": {"agree": 2, "disagree": 0}, "on_each_pair's_order": {"agree": 1, "disagree": 0}, "mean_difference": 0.18, "mean_absolute_difference_as_percent_of_the_mean_size": 8.6, "mean_absolute_difference_in_changes_between_members_as_percent_of_their_mean_size": 12.9}, "RPBE against r²SCAN+rVV10": {"on_each_member's_sign": {"agree": 2, "disagree": 0}, "on_each_pair's_order": {"agree": 1, "disagree": 0}, "mean_difference": 0.96, "mean_absolute_difference_as_percent_of_the_mean_size": 45.8, "mean_absolute_difference_in_changes_between_members_as_percent_of_their_mean_size": 71.0}}}]}